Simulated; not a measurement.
{"formula": "SrMg2As2", "space_group": "P-3m1", "property": "point defect", "of": {"defect": "Al on Mg's site"}, "method": {"name": "HSE06 supercell at one k-point, with the atoms held where r²SCAN+rVV10 left them after a search in PBEsol, and corrected for its size", "program": "VASP 6.6.1, with our DFT code for the band gap and the permittivities, and pydefect 0.10.1 for the correction"}, "notes": ["Charges from +1 to −1 were calculated, in a supercell of 50 atoms whose images lie 10.6 Å apart. There, at one mean-value k-point, away from Γ, VASP relaxed ten defect structures with PBEsol, and then, with r²SCAN+rVV10, the best at each charge that the defect held. A relaxation stops, often at its first step in the second functional, once it is predicted to gain under 4 meV more in the first or 8 meV in the second, and that gain is counted. One that runs out of steps may have up to 50 meV left. The size correction (after Kumagai and Oba) uses a static permittivity of 12.4 to 14.2 by axis.", "Only the nearest neighbours are listed, so longer bonds may be left out.", "A shallow level's depth isn't the hybrid's own, since the model takes its mass and permittivity from the study in r²SCAN.", "The remaining notes are on the crystal's structure and ground state.", "The gap in r²SCAN+rVV10 is typically 20 to 30% too narrow, by our tests."], "caution": "Some of these results are doubtful; see the notes after them.", "values": {"host_band_gap_eV": 1.95, "stable_charges": [1, 0], "further_charges_may_be_stable": true, "transition_levels": [{"charges": "+1/0", "above_valence_band_eV": 1.92, "below_conduction_band_eV": 0.03, "kind": "shallow donor"}]}, "structure": {"cell": {"a": 4.401, "c": 7.385}, "sites": [["Sr", "1a", 0, 0, 0], ["Mg", "2d", "1/3", "2/3", 0.3715], ["As", "2d", "1/3", "2/3", 0.738]], "relaxed_in": "r²SCAN+rVV10", "starting_structure": "a calculated one from the Materials Project"}, "ground_state": {"method": "r²SCAN+rVV10", "program": "our DFT code", "energy_above_hull_meV_per_atom": 0, "magnetic_order": "none"}, "notes_on_the_results": {"notes": ["VASP then ran HSE06 on two of the defect's structures and on the perfect cell, with the atoms held. Those are the states that were stable in r²SCAN or might become so, and the hybrid hasn't tested any other charge. The valence-band top is the perfect cell's highest level, moved by r²SCAN's step from its k-point to the true top, and the gap of 2.0 eV is HSE06's by our DFT code.", "As the Fermi level rises through the gap, the defect's charge goes from +1 to 0. (+1/0) is shallow: no deeper state of its electron was found, and a hydrogen-like model with a calculated band mass of 0.38 free-electron masses binds it by roughly 0.03 eV. No negative state was found to be stable in the gap.", "Counting from the valence-band top, the study from r²SCAN+rVV10's energies, in the same gap, has (+1/0) shallow, about 0.03 eV from the conduction-band bottom by a hydrogen-like model.", "At a charge of +1, it has 4 As at 2.54 Å and 3 Mg at 3.19 Å, where Mg had 4 As at 2.67 to 2.71 Å and 3 Mg at 3.17 Å.", "In HSE06 some of the charge is in a band at a charge of 0, so that state is left out.", "At a charge of −1 the extra electrons spread widely from each of the search's usual starting structures that settled in PBEsol, whose conduction band lies too low. So four distorted starting structures were relaxed again at a k-point where that band lies 0.41 eV higher. None gave a settled structure with those electrons localised in the gap. A DX centre isn't ruled out.", "These further numbers aren't settled. A state at a charge of 0 isn't counted, since some of the charge is in a band. If it is counted, then by HSE06's own states, at +1 and 0, (+1/0) lies 0.18 eV below the conduction-band bottom. The energy of so spread an electron depends on the cell. At its one k-point, the perfect crystal's lowest empty level lies 0.13 eV above the conduction-band bottom, and the electron gains up to 0.11 eV by exchange with itself."], "on_the_method": {"known_error": "Twenty donors' levels were 0.13 eV from measured ones on average, but the eight deeper than 0.1 eV were 0.3 off and the worst 1.2."}}, "run_times": {"this_property": ["Our DFT code, r²SCAN single point, 2 runs (5 atoms): 6 s (75 k-points) and 7 s (375 k-points) on 4 vCPUs (AMD EPYC).", "Our DFT code, r²SCAN single point with band energies, 2 runs (5 atoms, 75 k-points): 7 s (bands at 25 k-points) and 9 s (bands at 69 k-points) on 4 vCPUs (AMD EPYC).", "Our DFT code, HSE06 single point with band energies (5 atoms, 75 k-points, bands at 4 k-points): 20 s on 16 vCPUs (AMD EPYC).", "Our DFT code, r²SCAN single point with band energies (5 atoms, 196 k-points, bands at 4 k-points): 6 s on 4 vCPUs (AMD EPYC).", "Our DFT code, r²SCAN DFPT Γ-point phonons, permittivity and Born charges with their ground state (5 atoms, 144 k-points, 320-point k-mesh for the density and further k-points of its own for the field's response): 20 s on 16 vCPUs (AMD EPYC).", "pydefect, finite-size charge corrections, 10 runs: 2 s each on 4 vCPUs, summing to 20 s.", "Its runs, timed or not, include those on the perfect crystal, and the semilocal search for the defect's structures."]}}